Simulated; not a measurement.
{"formula": "Sr2Zn4GaSn3", "space_group": "P-4m2", "property": "relaxed structure and formation energy", "method": {"name": "r²SCAN", "program": "dft", "known_error": "On alloys and other crystals with few anions or none in our tests, it missed measured formation enthalpies by 0.05 eV per atom and volumes by 1.5% on average. Its competing phases and elements may have used any of our builds. Put on one zero, their energies agreed within 0.13 meV per atom in nine of ten, but about one magnetic run in fifty ended in another state."}, "notes": ["A learned potential took the relaxation's first steps, and DFT finished it. No distortion of lower symmetry was looked for, except any that an order of spins or orbitals brings, so the crystal may be unstable against one.", "The values with spin–orbit coupling rest on a further run, with no atom moved. All the others leave it out.", "The hull is built from a list of measured and predicted phases of these elements, in the same method. Most of those were relaxed by a learned potential and then loosely by DFT, which in a few left the potential's cell as it was.", "The states at the Fermi level are averaged over about 0.1 eV.", "A label such as Zn1 counts that element's sites, in the structure's order.", "Our list of phases has no other structure of this formula, so none was compared.", "r²SCAN puts grey tin, the reference for Sn, about 0.1 eV per atom too far below white tin, the metal (against the real difference in Mehl et al., arXiv:2010.07168). So a metal's formation energy can be about 0.1 eV too high for each Sn atom, as our fit to measured intermetallics also finds, with a wide scatter. That changes its energy above the hull only where elemental Sn is a competing phase."], "values": {"formation_energy_eV_per_atom": -0.407, "energy_above_hull_meV_per_atom": 8, "cohesive_energy_eV_per_atom": 2.62, "band_gap_eV": 0.0, "states_at_fermi_level_per_eV_per_atom": 0.24, "unenhanced_sommerfeld_coefficient_mJ_per_K2_per_mol_of_atoms": 0.58, "density_g_per_cm3": 6.18, "volume_Å3_per_atom": 23.19, "magnetic_order": "none", "formation_energy_with_spin_orbit_eV_per_atom": -0.408, "band_gap_with_spin_orbit_eV": 0.0, "states_at_fermi_level_with_spin_orbit_per_eV_per_atom": 0.24, "dimensions_of_bonding": 3, "is_polar": false, "nearest_neighbours_Å": {"Zn–Sn": 2.64, "Zn–Ga": 2.71, "Sr–Sn": 3.45}, "neighbours": {"Sr": "6 Sn (4 at 3.45 and 2 at 3.62 Å), 8 Zn (4 at 3.46 and 4 at 3.64 Å) and 2 Ga at 3.62 Å", "Zn1 and Zn2": "4 Sn at 2.73 Å, 4 Zn at 3.19 Å and 4 Sr at 3.64 Å", "Zn3": "3 Sn (1 at 2.64 and 2 at 2.71 Å), 2 Ga at 2.71 Å and 4 Sr at 3.46 Å", "Ga": "4 Zn at 2.71 Å, 4 Sn at 3.19 Å and 4 Sr at 3.62 Å [distorted cuboctahedron]", "Sn1": "4 Zn at 2.71 Å, 4 Ga at 3.19 Å and 4 Sr at 3.62 Å [distorted cuboctahedron]", "Sn2": "5 Zn (1 at 2.64 and 4 at 2.73 Å) and 4 Sr at 3.45 Å"}, "lowest_mixture_of_other_formulas": [{"formula": "Sr4Zn51", "space_group": "R-3", "share_of_atoms": 0.344, "formation_energy_eV_per_atom": -0.219, "structure_is_from": "the Materials Project"}, {"formula": "SrSn2", "space_group": "P6_3mc", "share_of_atoms": 0.328, "formation_energy_eV_per_atom": -0.604, "structure_is_by_analogy": true}, {"formula": "SrZn2Sn2", "space_group": "P2_1/m", "share_of_atoms": 0.203, "formation_energy_eV_per_atom": -0.401, "structure_is_from": "the Materials Project"}, {"formula": "SrGa4", "space_group": "I4/mmm", "share_of_atoms": 0.125, "formation_energy_eV_per_atom": -0.479, "structure_is_from": "the Materials Project"}], "energy_above_that_mixture_meV_per_atom": 8}, "structure": {"cell": {"a": 4.515, "c": 11.374}, "sites": [["Sr", "2g", 0, 0.5, 0.2515], ["Zn", "1a", 0, 0, 0], ["Zn", "1b", 0.5, 0.5, 0], ["Zn", "2g", 0, 0.5, 0.632], ["Ga", "1c", 0.5, 0.5, 0.5], ["Sn", "1d", 0, 0, 0.5], ["Sn", "2g", 0, 0.5, 0.8643]], "relaxed_in": "r²SCAN", "before_relaxation": {"source": "a calculated one from the Alexandria database", "space_group": "P-4m2", "cell": {"a": 4.561, "c": 11.485}, "sites": [["Sr", "2g", 0, 0.5, 0.2503], ["Zn", "1a", 0, 0, 0], ["Zn", "1b", 0.5, 0.5, 0], ["Zn", "2g", 0, 0.5, 0.6324], ["Ga", "1c", 0.5, 0.5, 0.5], ["Sn", "1d", 0, 0, 0.5], ["Sn", "2g", 0, 0.5, 0.8643]]}}, "notes_on_the_results": {"notes": ["The formation energy is relative to fcc Sr (ferromagnetic in r²SCAN, unlike the real metal; the moments lower that metal by about 8 meV per Sr atom), hcp Zn, α-Ga and grey Sn.", "No lower state came from starting with parallel spins."]}, "run_times": {"relaxation_and_ground_state": ["The learned potential PET-MAD, first guess at the structure, which DFT may not use (10 atoms): 12 s on 4 vCPUs (AMD EPYC).", "r²SCAN single point, 5 runs (10 atoms): from 11 s (36 k-points, spin-polarised) to 29 s (384 k-points) on 4 vCPUs (AMD EPYC), summing to 93 s.", "r²SCAN relaxation, 2 runs (10 atoms): 14 s (192 k-points, 6 steps) and 19 s (384 k-points, 4 steps) on 16 vCPUs (AMD EPYC).", "r²SCAN single point with band energies (10 atoms, 196 k-points, bands at 111 k-points): 17 s on 16 vCPUs (AMD EPYC).", "r²SCAN single point with density of states (10 atoms, 147 k-points, 1,176-point k-mesh for the density of states): 16 s on 16 vCPUs (AMD EPYC).", "r²SCAN+SOC single point with density of states (10 atoms, 147 k-points, 1,176-point k-mesh for the density of states): 39 s on 16 vCPUs (AMD EPYC).", "Together these used 35 vCPU-minutes."]}}